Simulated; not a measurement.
{"formula": "C9H14N2O4Pt", "space_group": "P-1", "property": "Bader charges", "method": {"name": "r²SCAN+rVV10, with Bader's analysis of the density", "program": "our DFT code", "known_error": "In our tests on over 100 crystals, our DFT code's and VASP's mean charges of an element differed by 0.01 e in the median, and by about 0.3 e at most, in perchlorates, where our DFT code's match a calculation with all the electrons."}, "notes": ["Sites are numbered by element in the order of the structure's list, and are given only where an element's atoms differ by 0.05 e or more.", "A Bader charge is not an oxidation state: in a salt it's usually smaller, and in an alloy it also counts how the atoms share the space.", "Our own script averages the atoms' charges, and gives any maximum of the density on a bond between two like atoms of a non-metal or metalloid to those atoms.", "The values leave out spin–orbit coupling.", "The remaining notes are on the crystal's structure and ground state.", "In a crystal of molecules, the gap in r²SCAN+rVV10 was typically 35 to 45% narrower than by G₀W₀ in our tests.", "With spin–orbit coupling a gap in r²SCAN+rVV10 is usually too narrow, so it needn't be nearer the real one than the gap without."], "values": {"mean_charges_e": {"N": -1.03, "H": 0.11, "Pt": 0.78, "C": 0.51, "O": -1.2}, "charges_of_unlike_sites_e": {"H1": 0.47, "H2": 0.01, "H3": 0.06, "H4": 0.02, "H5": 0.05, "H6": 0.06, "H7": 0.06, "H8": 0.01, "H9": 0.04, "H10": 0.08, "H11": 0.07, "H12": 0.46, "H13": 0.08, "H14": 0.02, "C1": 0.04, "C2": 0.28, "C3": 0.01, "C4": 0.28, "C5": 0.26, "C6": 1.7, "C7": 0.04, "C8": 1.72, "C9": 0.27, "O1": -1.16, "O2": -1.24, "O3": -1.15, "O4": -1.25}, "mean_basin_volumes_Å3": {"N": 9.2, "H": 5.7, "Pt": 20.8, "C": 6.9, "O": 16.1}}, "structure": {"cell": {"a": 7.072, "b": 7.532, "c": 10.019, "alpha": 94.56, "beta": 106.55, "gamma": 100.56}, "sites": [["N", "2i", 0.0837, 0.3444, 0.1893], ["N", "2i", 0.34, 0.1046, 0.2312], ["H", "2i", 0.0082, 0.4353, 0.1374], ["H", "2i", 0.0299, 0.2215, 0.4832], ["H", "2i", 0.0882, 0.8934, 0.1302], ["H", "2i", 0.1059, 0.0506, 0.7051], ["H", "2i", 0.1088, 0.5002, 0.38], ["H", "2i", 0.1565, 0.8789, 0.9102], ["H", "2i", 0.181, 0.755, 0.7604], ["H", "2i", 0.1936, 0.0676, 0.5086], ["H", "2i", 0.2173, 0.8706, 0.3054], ["H", "2i", 0.3228, 0.5488, 0.3172], ["H", "2i", 0.3822, 0.3824, 0.5295], ["H", "2i", 0.4349, 0.0283, 0.2066], ["H", "2i", 0.4297, 0.6821, 0.6414], ["H", "2i", 0.5075, 0.1278, 0.4455], ["Pt", "2i", 0.2642, 0.2661, 0.0811], ["C", "2i", 0.0174, 0.0575, 0.2907], ["C", "2i", 0.0752, 0.8117, 0.8032], ["C", "2i", 0.1303, 0.1597, 0.4379], ["C", "2i", 0.1617, 0.9675, 0.2361], ["C", "2i", 0.2084, 0.4402, 0.3323], ["C", "2i", 0.2742, 0.3934, 0.8259], ["C", "2i", 0.3003, 0.3076, 0.4251], ["C", "2i", 0.4178, 0.2581, 0.8525], ["C", "2i", 0.446, 0.2176, 0.371], ["O", "2i", 0.1934, 0.4226, 0.9251], ["O", "2i", 0.2378, 0.4601, 0.7167], ["O", "2i", 0.4431, 0.1925, 0.9696], ["O", "2i", 0.4934, 0.2147, 0.7618]], "relaxed_in": "r²SCAN+rVV10", "starting_structure": "a measured one from the Crystallography Open Database"}, "ground_state": {"method": "r²SCAN+rVV10", "program": "our DFT code", "energy_above_hull_meV_per_atom": 160, "magnetic_order": "none"}, "notes_on_the_results": {"notes": ["The remaining notes are on the crystal's structure and ground state.", "Its volume ends 5% smaller than in the measured structure from which it began. The calculation leaves out thermal and zero-point expansion."]}, "run_times": {"this_property": ["Our DFT code, r²SCAN+rVV10 single point with Bader charges (60 atoms, 90 k-points): 31 s on 16 vCPUs (Intel Xeon)."]}}